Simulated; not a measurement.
{"formula": "Y2ScNi2", "space_group": "C2/m", "property": "electric field gradients and quadrupole couplings", "method": {"name": "r²SCAN", "program": "our DFT code", "known_error": "In our tests on 74 crystals, none a known magnet or with a U, 83 quadrupole couplings lay typically 10% from the measured ones, but small ones can be far off, and in four salts with nearly degenerate d orbitals Fe's Mössbauer splittings were mostly 1.6 to 3 times too large."}, "notes": ["The gradients are for atoms at rest. Vzz is the tensor's principal value of largest size. A coupling is the size of eQVzz/h, for the isotope's tabulated quadrupole moment Q (Stone, IAEA, INDC(NDS)-0833, 2021). A site's number counts its element's sites in the structure's order.", "The gradients are those of the magnetic state, whose order, uneven filling of the orbitals or slight distortion can give a site a gradient or an asymmetry that the structure's symmetry forbids. Where it makes a site's atoms differ, the largest is given. An NQR line leaves out the hyperfine field of that order, which would split it."], "caution": "Some of these results are doubtful; see the notes after them.", "values": {"sites": {"Y1": {"Vzz_1e21_V_per_m2": 4.05, "asymmetry": 0.17}, "Y2": {"Vzz_1e21_V_per_m2": 1.46, "asymmetry": 0.41}, "Sc": {"Vzz_1e21_V_per_m2": 1.28, "asymmetry": 0.53, "Vzz_axis": "towards a neighbouring Ni", "isotope": "45Sc", "quadrupole_coupling_size_MHz": 6.79, "highest_NQR_line_MHz": 1.41}, "Ni1": {"Vzz_1e21_V_per_m2": -4.38, "asymmetry": 0.28, "isotope": "61Ni", "quadrupole_coupling_size_MHz": 17.1, "highest_NQR_line_MHz": 8.68}, "Ni2": {"Vzz_1e21_V_per_m2": -4.78, "asymmetry": 0.75, "isotope": "61Ni", "quadrupole_coupling_size_MHz": 18.7, "highest_NQR_line_MHz": 10.2}}}, "structure": {"cell": {"a": 12.303, "b": 3.664, "c": 10.756, "beta": 119.57}, "sites": [["Y", "4i", 0.0409, 0, 0.1902], ["Y", "4i", 0.1613, 0, 0.5752], ["Sc", "4i", 0.2907, 0, 0.1358], ["Ni", "4i", 0.3812, 0, 0.9512], ["Ni", "4i", 0.5013, 0, 0.6214]], "relaxed_in": "r²SCAN", "starting_structure": "a calculated one from the Alexandria database"}, "ground_state": {"method": "r²SCAN", "program": "our DFT code", "energy_above_hull_meV_per_atom": 20, "magnetic_order": "antiferromagnetic", "kind_of_order_is_decided_in_this_method": false}, "notes_on_the_results": {"notes": ["The gradient at Ni1 and Ni2 is less sure than the known error says. In our repeats of gradients over 0.3 × 10²¹ V/m² that passed our other checks, our DFT code's and VASP's sizes differed by over a quarter at 17 of 48 sites of Ni and 12 of 44 of Ir, against 4% of all others.", "At Y1, Y2, Ni1 and Ni2, a coarser mesh of k-points may change the gradient by up to a quarter, or by 0.04 × 10²¹ V/m² where it is small.", "The remaining notes are on the crystal's structure and ground state.", "The magnetic order is undecided, since the lowest states are too close to rank with confidence. DFT often gives a metal weak moments that the real one lacks, so this one's may not be real."]}, "run_times": {"this_property": ["Our DFT code, r²SCAN single point with electric field gradients, 2 runs (10 atoms, spin-polarised): 5.3 min (972 k-points) and 13 min (2,100 k-points) on 16 vCPUs (AMD EPYC)."]}}